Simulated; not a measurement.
{"formula": "Cr3CoP4", "space_group": "Pm", "property": "band gap", "method": {"name": "HSE06, without phonons or spin–orbit coupling", "program": "dft", "known_error": "In our tests HSE06 closed several narrow gaps, of up to 0.3 eV, and an optical one of 0.75 eV. A zero can also be false where the real crystal has a lower symmetry."}, "notes": ["The run keeps the crystal's symmetry, so it could miss a gap that needs orbitals or charges to order.", "The remaining notes are on the crystal's structure and ground state.", "r²SCAN puts the magnetic metals Cr, Fe and Co too low in energy beside many of their compounds, so one that has been made can seem unstable, most of all where that element is among its competing phases.", "r²SCAN can give a metal moments that are too large, or that the real one lacks, and can choose the wrong order."], "caution": "The crystal's structure or ground state is in some doubt; see the notes after the results.", "values": {"band_gap_eV": 0.0}, "structure": {"cell": {"a": 5.224, "b": 3.419, "c": 5.882, "beta": 90.32}, "sites": [["Cr", "1a", 0, 0, 0], ["Cr", "1a", 0.4988, 0, 0.9168], ["Cr", "1b", 0.0169, 0.5, 0.4073], ["Co", "1b", 0.5148, 0.5, 0.4956], ["P", "1a", 0.3215, 0, 0.2916], ["P", "1a", 0.7976, 0, 0.6227], ["P", "1b", 0.2005, 0.5, 0.7791], ["P", "1b", 0.6999, 0.5, 0.1328]], "relaxed_in": "r²SCAN", "starting_structure": "a calculated one from the Open Quantum Materials Database"}, "ground_state": {"method": "r²SCAN", "program": "dft", "energy_above_hull_meV_per_atom": 54, "band_gap_eV": 0.0, "magnetic_order": "ferrimagnetic", "kind_of_order_is_decided_in_this_method": false}, "notes_on_the_results": {"notes": ["Neither spin has a gap at the Fermi level in HSE06.", "The remaining notes are on the crystal's structure and ground state.", "The magnetic order is undecided, since the lowest states are too close to rank with confidence."]}, "run_times": {"this_property": ["HSE06 single point with band energies (8 atoms, 160 k-points, bands at 11 k-points, spin-polarised): 49 s on 16 vCPUs (AMD EPYC).", "HSE06 single point (8 atoms, 160 k-points, spin-polarised): 55 s on 16 vCPUs (AMD EPYC).", "Together these used 28 vCPU-minutes."]}}